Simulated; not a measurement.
{"series": "Capture at the levels of C_O in hexagonal La₂O₃", "what_changes": "the charge", "about": "These values are gathered from the members' own records, and the series may have further members that aren't given here. A pair of members is compared in the methods that have both. The methods disagree on it if two put it in opposite orders, each by more than any stated margin, and it's otherwise too close to tell if one is within that margin. Signs are counted likewise. A percentage is null where the mean size is within the margin. Agreement between methods doesn't show that they're right.", "quantities": [{"quantity": "the level above the valence band, in eV", "methods_and_checks": ["DFT, in supercells of 120 to 224 sites, with the screened hybrid HSE06, r²SCAN with 1/ε∞ of exact exchange (DD-r²SCAN), the middle-range hybrid HISS and plain r²SCAN. Each has its own band edges and its own curves, along the line between the two charges' minima. A small v is a vacancy. HSE06's levels passed their lab check, missing 55 measured ones, mostly in Si, Ge and GaN, by 0.13 eV on average (10% of the gap), while HISS's and r²SCAN's failed it. HSE06's differences within a host missed by 0.14 eV, nearly their own mean size, its only three in oxides were about 0.4 eV too shallow, and no gate oxide or silicon nitride was checked."], "members": [{"member": "(+2/+1)", "note": "+1 is never the stable charge.", "HSE06": 3.0, "DD-r²SCAN": 3.51, "HISS": 3.62, "r²SCAN": 2.28}, {"member": "(0/-1)", "note": "Its own record has further notes.", "HSE06": 3.0, "DD-r²SCAN": 3.56, "HISS": 3.7, "r²SCAN": 2.3}, {"member": "(-1/-2)", "HSE06": 3.62, "DD-r²SCAN": 4.23, "HISS": 4.37, "r²SCAN": 2.95}], "agreement": {"margin": 0.03, "all methods": {"on_each_member's_sign": {"agree": 3, "disagree": 0}, "on_each_pair's_order": {"disagree": 0}}, "DD-r²SCAN against HSE06": {"on_each_member's_sign": {"agree": 3, "disagree": 0}, "on_each_pair's_order": {"disagree": 0}, "mean_difference": 0.56, "mean_absolute_difference_as_percent_of_the_mean_size": 17.5, "mean_absolute_difference_in_changes_between_members_as_percent_of_their_mean_size": 16.1}, "HISS against HSE06": {"on_each_member's_sign": {"agree": 3, "disagree": 0}, "on_each_pair's_order": {"disagree": 0}, "mean_difference": 0.69, "mean_absolute_difference_as_percent_of_the_mean_size": 21.5, "mean_absolute_difference_in_changes_between_members_as_percent_of_their_mean_size": 21.0}, "r²SCAN against HSE06": {"on_each_member's_sign": {"agree": 3, "disagree": 0}, "on_each_pair's_order": {"disagree": 0}, "mean_difference": -0.697, "mean_absolute_difference_as_percent_of_the_mean_size": 21.7, "mean_absolute_difference_in_changes_between_members_as_percent_of_their_mean_size": 8.1}}}, {"quantity": "the mean of the two charges' relaxation energies, in eV", "methods_and_checks": ["DFT, in supercells of 120 to 224 sites, with the screened hybrid HSE06, r²SCAN with 1/ε∞ of exact exchange (DD-r²SCAN), the middle-range hybrid HISS and plain r²SCAN. Each has its own band edges and its own curves, along the line between the two charges' minima. A small v is a vacancy. These missed their lab check: 20 in HSE06, mostly in GaN, were too large by 0.17 eV on average (53% of their mean), as an offset and not a factor, though changes within a host were good to 28%."], "members": [{"member": "(+2/+1)", "note": "+1 is never the stable charge.", "HSE06": 1.04, "DD-r²SCAN": 1.06, "HISS": 1.09}, {"member": "(0/-1)", "note": "Its own record has further notes.", "HSE06": 0.75, "DD-r²SCAN": 0.76, "HISS": 0.78, "r²SCAN": 0.7}, {"member": "(-1/-2)", "HSE06": 0.73, "HISS": 0.76, "r²SCAN": 0.68}]}, {"quantity": "the classical barrier to capturing an electron, in eV, where the level is in the gap and the curves give one under 2.5", "methods_and_checks": ["DFT, in supercells of 120 to 224 sites, with the screened hybrid HSE06, r²SCAN with 1/ε∞ of exact exchange (DD-r²SCAN), the middle-range hybrid HISS and plain r²SCAN. Each has its own band edges and its own curves, along the line between the two charges' minima. A small v is a vacancy. These missed their lab check: half of 16 in HSE06 were 0.12 to 2.3 eV where the measured activation energy is under 0.09, so a high one doesn't show that the real capture is slow."], "members": [{"member": "(+2/+1)", "note": "+1 is never the stable charge. HSE06's and r²SCAN's rest on an extended curve."}, {"member": "(0/-1)", "note": "Its own record has further notes."}, {"member": "(-1/-2)"}]}, {"quantity": "the classical barrier to capturing a hole, in eV, where the level is in the gap and the curves give one under 2.5", "methods_and_checks": ["DFT, in supercells of 120 to 224 sites, with the screened hybrid HSE06, r²SCAN with 1/ε∞ of exact exchange (DD-r²SCAN), the middle-range hybrid HISS and plain r²SCAN. Each has its own band edges and its own curves, along the line between the two charges' minima. A small v is a vacancy. These missed their lab check: half of 16 in HSE06 were 0.12 to 2.3 eV where the measured activation energy is under 0.09, so a high one doesn't show that the real capture is slow."], "members": [{"member": "(+2/+1)", "note": "+1 is never the stable charge."}, {"member": "(0/-1)", "note": "Its own record has further notes. HSE06's and r²SCAN's rest on an extended curve."}, {"member": "(-1/-2)", "note": "HSE06's is over 2.5."}]}]}